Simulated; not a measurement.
{"formula": "YRuRh2Ga4", "space_group": "R-3m", "property": "electric field gradients and quadrupole couplings", "method": {"name": "r²SCAN", "program": "dft", "known_error": "In our tests on 74 crystals, 83 quadrupole couplings of various elements lay typically 10% from the measured ones, and within 25% four times in five, though small ones can be far off."}, "notes": ["The gradients are for atoms at rest. Vzz is the tensor's principal value of largest size. A coupling is the size of eQVzz/h, for the isotope's tabulated quadrupole moment Q (Stone, IAEA, INDC(NDS)-0833, 2021). A site's number counts its element's sites in the structure's order."], "caution": "Some of these results are doubtful; see the notes after them.", "values": {"sites": {"Y": {"Vzz_1e21_V_per_m2": 0.86, "asymmetry": 0.0}, "Ru": {"Vzz_1e21_V_per_m2": -2.44, "asymmetry": 0.0, "isotope": "101Ru", "quadrupole_coupling_size_MHz": 27.2, "highest_NQR_line_MHz": 8.15}, "Rh": {"Vzz_1e21_V_per_m2": -1.53, "asymmetry": 0.0}, "Ga1": {"Vzz_1e21_V_per_m2": 5.48, "asymmetry": 0.0, "Vzz_axis": "along c (towards a neighbouring Rh)", "isotope": "69Ga", "quadrupole_coupling_size_MHz": 22.7, "highest_NQR_line_MHz": 11.3}, "Ga2": {"Vzz_1e21_V_per_m2": 1.11, "asymmetry": 0.0, "Vzz_axis": "along c (towards a neighbouring Ru)", "isotope": "69Ga", "quadrupole_coupling_size_MHz": 4.59, "highest_NQR_line_MHz": 2.29}}}, "structure": {"cell": {"a": 4.185, "c": 25.702}, "sites": [["Y", "3a", 0, 0, 0], ["Ru", "3b", 0, 0, 0.5], ["Rh", "6c", 0, 0, 0.2385], ["Ga", "6c", 0, 0, 0.1327], ["Ga", "6c", 0, 0, 0.4015]], "relaxed_in": "r²SCAN", "starting_structure": "a calculated one from the Alexandria database"}, "ground_state": {"method": "r²SCAN", "program": "dft", "energy_above_hull_meV_per_atom": 55, "magnetic_order": "none"}, "notes_on_the_results": {"notes": ["By Löwdin's projections, Ga1's p orbital along the axis of Vzz holds 0.66 electrons, and the two across it 0.73 each on average; Ga2's p orbital along the axis of Vzz holds 0.76 electrons, and the two across it 0.75 each on average. These counts move charge from anions to cations, so they compare only between sites with like neighbours, and to about 0.03 electron. In our tests an imbalance of under 0.2 electron followed the gradient poorly.", "At Y, Ru and Rh, a coarser mesh of k-points may change the gradient by up to a quarter, or by 0.04 × 10²¹ V/m² where it is small."]}, "run_times": {"this_property": ["r²SCAN single point with electric field gradients (8 atoms, 3,200 k-points): 15 s on 16 vCPUs (AMD EPYC).", "r²SCAN single point with electric field gradients (8 atoms, 1,350 k-points): 24 s on 4 vCPUs (AMD EPYC).", "r²SCAN single point (8 atoms, 722 k-points): 25 s on 4 vCPUs (AMD EPYC).", "Together these used 7.3 vCPU-minutes."]}}